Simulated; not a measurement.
{"formula": "BaAcF5", "space_group": "C2/c", "property": "spin–orbit splittings at the band edges", "method": {"name": "r²SCAN with spin–orbit coupling", "program": "dft", "known_error": "In our tests on 11 semiconductors with no atom heavier than tellurium, r²SCAN's split-off energies were typically 5% under the measured ones (in Carrier and Wei, arXiv:cond-mat/0403409), while its gaps are usually too narrow, and its spin splittings have had only one test against measurement (Sakano et al., arXiv:1205.3005)."}, "notes": ["The bands, and so the gap, were made self-consistent with spin–orbit coupling, with no atom moved.", "The crystal has an inversion, which with time reversal keeps every level twofold, so no band's spins are split.", "Coordinates of k are in the reciprocal axes of the conventional cell.", "The remaining notes are on the crystal's structure and ground state.", "The gap of a halide in r²SCAN is typically 25 to 35% too narrow, by our tests.", "With spin–orbit coupling a gap in r²SCAN is usually too narrow, so it needn't be nearer the real one than the gap without."], "structure": {"cell": {"a": 4.582, "b": 17.1, "c": 6.228, "beta": 92.52}, "sites": [["Ba", "4e", 0, 0.1804, 0.25], ["Ac", "4e", 0, 0.4232, 0.25], ["F", "4e", 0, 0.8679, 0.25], ["F", "8f", 0.0081, 0.3085, 0.9958], ["F", "8f", 0.2398, 0.4576, 0.6061]], "relaxed_in": "r²SCAN", "starting_structure": "a guess, made by putting other elements into another crystal's structure, and relaxing or resizing it with learned potentials"}, "values": {"r²SCAN_gap_without_the_coupling_eV": 7.45, "r²SCAN_gap_with_the_coupling_eV": 7.33, "valence_top_at": "near k = (0, 0.98, 0)", "conduction_bottom_at": "Γ", "valence_spin_splitting_meV": 0, "valence_spin_splitting_coefficient_α_eV_Å": 0, "conduction_spin_splitting_meV": 0, "conduction_spin_splitting_coefficient_α_eV_Å": 0}, "ground_state": {"method": "r²SCAN", "program": "dft", "energy_above_hull_meV_per_atom": 55, "magnetic_order": "none"}, "notes_on_the_results": {"notes": ["Without the coupling, the valence edge at the zone-boundary point k = (0, 1, 0) has three levels within 276 meV. With it, the second pair of levels there lies 225 meV lower than the first, and the third 363 meV lower. The closest fit to one threefold level has a split-off energy of 171 meV. That doesn't count as a value, since without the coupling another level lies only 134 meV beyond them, and may be among those pairs.", "Without the coupling, the conduction edge isn't a threefold level that lies clear of the other bands, so it gets no split-off energy."]}, "run_times": {"this_property": ["r²SCAN+SOC single point with band energies (14 atoms, 40 k-points, with a search for the band edges over many further k-points): 3.8 min on 16 vCPUs (Intel Xeon)."]}}